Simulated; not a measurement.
{"material": "WSi2", "space_group": "I4/mmm (139)", "method": "Plane-wave PAW DFT in our DFT code, on a perfect, fully ordered crystal, which may really be disordered, or stable only at another pressure or temperature. The main method, r²SCAN, relaxed it at 0 K within its space group, and searched its primitive cell for a lower electronic or magnetic state. Its Fermi surface is in r²SCAN, PBEsol, LAK (the meta-GGA of Lebeda, Aschebrock and Kümmel), HSE06 and r²SCAN with spin–orbit coupling, all from that structure and any moments, with no further search. Spin–orbit coupling is left out unless it's named. The interpolated bands were cut into sheets at a row of energies, for a thermal mean at 295 K, and Chambers's formula was summed over the electrons' semiclassical orbits on them, without magnetic breakdown. Except in any section on phonons, the scattering isn't calculated. Every state is assumed to have either the same mean free path λ or the same relaxation time, whose size then cancels from the weak-field Hall coefficient.", "definitions": "The Hall tensor R is that of E = (R B) × J, and is negative for electrons. Its mean is a third of its trace. The Hall density is 1/|eR|, from that mean, and counts the carriers only for a single round pocket. ρλ is the resistivity times an equal path, and its mean is that of the mean conductivity. The Hall mobility is the size of the mean R over the mean resistivity, so in an anisotropic metal it mixes directions. It's left out where the anisotropy is extreme, or puts it above the mobility for every choice of axes. The ballistic conductance is per area of the named plane. x lies along a, y in the plane of a and b, and z at right angles to both.", "tests": "Our tests, as shares of a Hall tensor's largest component (or of 0.5e-10 m³/C, if that is more), for assumed scattering: in the main method, finer meshes and sheets moved about 4,000 metals' tensors at 0 K by a median 0.3%, about one in 100 by over 10%, and the worst by 56%. Our own sum over the triangles stands in for the orbits where the usual sheets failed, where ρλ differs over tenfold between directions, or where the tensors at 0 and 295 K lie very far apart. In PBEsol, VASP with BoltzTraP2 repeated 131 cells of up to 8 atoms within a median 2.5% for equal paths and 5% for equal times, though a tenth were over about 20% off, and the worst 73%. The finer settings moved the mean transverse magnetoresistance at 100 T nm by a median 0.3% of itself and up to 20%, where it's over 0.001%. HSE06's k-mesh is twice as coarse as the others', and neither it nor the phonons' meshes were tested.", "lab_check": "Our Hall coefficients missed their lab check, which was fixed beforehand for equal paths. In 15 nonmagnetic compounds at room temperature, two of them silicides and none an aluminide, the main method's differed from the measured ones by a median 59%, with one sign wrong, and 5 of 14 elements' signs were wrong too. For equal times the compounds' differed by 57%, with no sign wrong. With the phonons' own scattering they differed by 39%, with no sign wrong, in the 14 that gave a value. Most of the measurements are of films or were read off figures, and three doubtful ones were left out. Other studies of three of our worst misses, which we looked for only afterwards, differ from those used by up to tenfold and lie nearer to ours, so these figures may overstate our errors up to twofold.", "series": ["The Si–W system: Hall coefficients"], "doubts": ["Some of these results are doubtful; see the notes after them."], "with_the_phonons'_scattering": {"method": "The linearised Boltzmann equation was solved at 295 K, at each functional's own 0 K lattice and without spin–orbit coupling, with harmonic phonons and their couplings from density-functional perturbation theory. It leaves out thermal expansion, anharmonicity, defects and all other scattering. The mean free path is ρλ over the resistivity, averaged over three axes.", "by_method": {"r²SCAN": {"Hall_coefficient_1e-10_m3_C": {"field along a": -4.85, "field along c": 40.6, "mean": 10.3}, "resistivity_uohm_cm": {"along a": 12.6, "along c": 8.41, "mean": 10.8}, "mean_free_path_nm": 47.2, "Hall_mobility_cm2_V_s": 95.0, "cell_lengths_A": [3.212, 3.212, 7.804]}, "PBEsol": {"Hall_coefficient_1e-10_m3_C": {"field along a": -2.91, "field along c": 37.6, "mean": 10.6}, "resistivity_uohm_cm": {"along a": 12.9, "along c": 8.63, "mean": 11.1}, "mean_free_path_nm": 41.8, "Hall_mobility_cm2_V_s": 96.0, "cell_lengths_A": [3.203, 3.203, 7.816]}, "RPBE": {"Hall_coefficient_1e-10_m3_C": {"field along a": -3.93, "field along c": 38.9, "mean": 10.3}, "resistivity_uohm_cm": {"along a": 14.4, "along c": 9.48, "mean": 12.3}, "mean_free_path_nm": 39.6, "Hall_mobility_cm2_V_s": 84.0, "cell_lengths_A": [3.243, 3.243, 7.898]}}, "the_resistivity's_lab_check": "This method missed its lab check. At room temperature the main method differed from the measured phonon-limited resistivities of 10 compounds by a factor of 1.6 on average (7 too low). Studies of one compound can differ by 70%. It differed from 16 less certain values, most of which include defects' resistance, by a factor of 1.9 on average (15 too low)."}, "Hall_coefficient_at_295_K_for_assumed_scattering_1e-10_m3_C": {"r²SCAN": {"equal_mean_free_paths": {"field along a": -11.6, "field along c": 31.9, "mean": 2.92}, "equal_relaxation_times": {"field along a": -8.8, "field along c": 37.6, "mean": 6.66}}, "PBEsol": {"equal_mean_free_paths": {"field along a": -10.7, "field along c": 29.6, "mean": 2.74}, "equal_relaxation_times": {"field along a": -7.27, "field along c": 35.6, "mean": 7.03}}, "LAK": {"equal_mean_free_paths": {"field along a": -12.1, "field along c": 32.9, "mean": 2.91}, "equal_relaxation_times": {"field along a": -10.2, "field along c": 38.0, "mean": 5.89}}, "HSE06": {"equal_mean_free_paths": {"field along a": -12.9, "field along c": 35.5, "mean": 3.22}, "equal_relaxation_times": {"field along a": -9.31, "field along c": 41.8, "mean": 7.71}}, "r²SCAN with spin–orbit coupling": {"equal_mean_free_paths": {"field along a": -12.2, "field along c": 33.3, "mean": 2.99}, "equal_relaxation_times": {"field along a": -8.88, "field along c": 40.1, "mean": 7.46}}}, "its_mean_for_equal_paths": {"sign": "All 5 methods with a value have it positive, though they share that assumption.", "range_across_methods_1e-10_m3_C": 0.48, "as_percent_of_their_mean_size": 16.0}, "by_band_in_r²SCAN_for_equal_paths": {"about": "The bands near the Fermi level, upwards in energy, but for those with next to no part. Two that a screw axis sticks together on a face of the zone count as one.", "bands": [{"percent_of_the_conductivity": 49.8, "part_of_the_mean_Hall_coefficient_1e-10_m3_C": 15.4}, {"percent_of_the_conductivity": 50.2, "part_of_the_mean_Hall_coefficient_1e-10_m3_C": -12.5}]}, "magnetoresistance": {"about": "The rise of the resistivity in a field, in % and to no finer than 0.001, for equal paths. It depends only on the field times the path. A mean is over fields and currents along x, y and z. These values have no lab check.", "transverse_mean": {"r²SCAN": {"100 T nm": 0.4, "1000 T nm": 26.0}, "PBEsol": {"100 T nm": 0.39, "1000 T nm": 25.0}, "LAK": {"100 T nm": 0.4, "1000 T nm": 27.0}, "HSE06": {"100 T nm": 0.41, "1000 T nm": 27.0}, "r²SCAN with spin–orbit coupling": {"100 T nm": 0.42, "1000 T nm": 27.0}}, "longitudinal_mean": {"r²SCAN": {"100 T nm": 0.011, "1000 T nm": 0.51}, "PBEsol": {"100 T nm": 0.012, "1000 T nm": 0.54}, "LAK": {"100 T nm": 0.012, "1000 T nm": 0.51}, "HSE06": {"100 T nm": 0.01, "1000 T nm": 0.44}, "r²SCAN with spin–orbit coupling": {"100 T nm": 0.014, "1000 T nm": 0.57}}, "in_r²SCAN_at_100_T_nm": {"field along x": {"current along x": 0.016, "current along y": 0.36, "current along z": 0.47}, "field along y": {"current along x": 0.36, "current along y": 0.016, "current along z": 0.47}, "field along z": {"current along x": 0.36, "current along y": 0.36, "current along z": 0.002}}}, "Fermi_surface": {"r²SCAN": {"rho_lambda_1e-16_ohm_m2": {"along a": 55.2, "along c": 45.2, "mean": 51.4}, "mean_speed_1e5_m_s": 7.81, "ballistic_conductance_1e15_S_m2": {"(001)": 0.135, "(100)": 0.129, "(110)": 0.132, "(101)": 0.146, "(111)": 0.14}}, "PBEsol": {"rho_lambda_1e-16_ohm_m2": {"along a": 52.8, "along c": 40.3, "mean": 47.9}, "mean_speed_1e5_m_s": 7.38, "ballistic_conductance_1e15_S_m2": {"(001)": 0.15, "(100)": 0.135, "(110)": 0.138, "(101)": 0.156, "(111)": 0.148}}, "LAK": {"rho_lambda_1e-16_ohm_m2": {"along a": 56.4, "along c": 48.8, "mean": 53.6}, "mean_speed_1e5_m_s": 8.02, "ballistic_conductance_1e15_S_m2": {"(001)": 0.127, "(100)": 0.126, "(110)": 0.129, "(101)": 0.14, "(111)": 0.135}}, "HSE06": {"rho_lambda_1e-16_ohm_m2": {"along a": 58.7, "along c": 51.9, "mean": 56.3}, "mean_speed_1e5_m_s": 8.69, "ballistic_conductance_1e15_S_m2": {"(001)": 0.119, "(100)": 0.12, "(110)": 0.124, "(101)": 0.134, "(111)": 0.129}}, "r²SCAN with spin–orbit coupling": {"rho_lambda_1e-16_ohm_m2": {"along a": 57.6, "along c": 45.7, "mean": 53.0}, "mean_speed_1e5_m_s": 7.62, "ballistic_conductance_1e15_S_m2": {"(001)": 0.133, "(100)": 0.125, "(110)": 0.127, "(101)": 0.141, "(111)": 0.135}}}, "at_0_K": {"Hall_coefficient_1e-10_m3_C": {"r²SCAN": {"equal_mean_free_paths": {"field along a": -11.6, "field along c": 32.0, "mean": 2.92}, "equal_relaxation_times": {"field along a": -8.79, "field along c": 37.7, "mean": 6.71}}, "PBEsol": {"equal_mean_free_paths": {"field along a": -10.7, "field along c": 29.7, "mean": 2.76}, "equal_relaxation_times": {"field along a": -7.25, "field along c": 35.8, "mean": 7.08}}, "LAK": {"equal_mean_free_paths": {"field along a": -12.1, "field along c": 32.9, "mean": 2.91}, "equal_relaxation_times": {"field along a": -10.2, "field along c": 38.1, "mean": 5.94}}, "HSE06": {"equal_mean_free_paths": {"field along a": -12.9, "field along c": 35.5, "mean": 3.22}, "equal_relaxation_times": {"field along a": -9.31, "field along c": 41.9, "mean": 7.75}}, "r²SCAN with spin–orbit coupling": {"equal_mean_free_paths": {"field along a": -12.2, "field along c": 33.4, "mean": 2.99}, "equal_relaxation_times": {"field along a": -8.87, "field along c": 40.3, "mean": 7.51}}}, "largest_change_of_a_component_with_finer_meshes_and_sheets_in_r²SCAN": {"equal_mean_free_paths": {"1e-10_m3_C": 0.012, "percent_of_the_largest_component": 0.0}, "equal_relaxation_times": {"1e-10_m3_C": 0.026, "percent_of_the_largest_component": 0.1}}}, "copper_calculated_likewise": {"Hall_coefficient_at_295_K_1e-10_m3_C": {"with_the_phonons'_scattering": {"r²SCAN": -0.399, "PBEsol": -0.389, "RPBE": -0.477}, "equal_mean_free_paths": {"r²SCAN": -0.357, "PBEsol": -0.358, "LAK": -0.35, "HSE06": -0.375}, "equal_relaxation_times": {"r²SCAN": -0.452, "PBEsol": -0.453, "LAK": -0.444, "HSE06": -0.472}}, "transverse_magnetoresistance_at_100_T_nm_percent": {"r²SCAN": 0.027, "PBEsol": 0.027, "LAK": 0.027, "HSE06": 0.028}}, "structure_in_r²SCAN": {"conventional_cell": {"lengths_A": [3.2116, 3.2116, 7.8037], "angles_deg": [90.0, 90.0, 90.0]}, "primitive_vectors_A": [[-1.6058, 1.6058, 3.9019], [1.6058, -1.6058, 3.9019], [1.6058, 1.6058, -3.9019]], "fractional_sites": [["W", 0.0, 0.0, 0.0], ["Si", 0.3348, 0.3348, 0.0], ["Si", 0.6652, 0.6652, 0.0]]}, "notes_on_the_results": {"doubts": ["In r²SCAN its bands' parts of the mean Hall coefficient for equal paths nearly cancel, so unequal scattering could change even its sign."]}, "run_times": ["r²SCAN relaxation of the crystal, with a search for lower electronic states, in our DFT code (3 atoms): 173 s on 16 vCPUs (AMD EPYC).", "r²SCAN Fermi sheets at 295 K, with their orbits in a magnetic field, in our DFT code (3 atoms): 11 s on 16 vCPUs (AMD EPYC).", "r²SCAN Fermi sheets at 0 K, with their orbits in a magnetic field, in our DFT code, 2 runs (3 atoms): 17 to 22 s each on 16 vCPUs (AMD EPYC, Intel Xeon).", "PBEsol Fermi sheets at 295 K, with their orbits in a magnetic field, in our DFT code (3 atoms): 12 s on 16 vCPUs (AMD EPYC).", "PBEsol Fermi sheets at 0 K, with their orbits in a magnetic field, in our DFT code (3 atoms): 12 s on 16 vCPUs (Intel Xeon).", "LAK Fermi sheets at 295 K, with their orbits in a magnetic field, in our DFT code (3 atoms): 14 s on 16 vCPUs (AMD EPYC).", "LAK Fermi sheets at 0 K, with their orbits in a magnetic field, in our DFT code (3 atoms): 20 s on 16 vCPUs (Intel Xeon).", "HSE06 Fermi sheets at 295 K, with their orbits in a magnetic field, in our DFT code (3 atoms): 25 s on 16 vCPUs (Intel Xeon).", "HSE06 Fermi sheets at 0 K, with their orbits in a magnetic field, in our DFT code (3 atoms): 24 s on 16 vCPUs (Intel Xeon).", "r²SCAN with spin–orbit coupling Fermi sheets at 295 K, with their orbits in a magnetic field, in our DFT code (3 atoms): 27 s on 16 vCPUs (AMD EPYC).", "r²SCAN with spin–orbit coupling Fermi sheets at 0 K, with their orbits in a magnetic field, in our DFT code (3 atoms): 33 s on 16 vCPUs (Intel Xeon).", "r²SCAN phonons and their Hall coefficient, in our DFT code (3 atoms): 1,568 s on 32 vCPUs (Intel Xeon).", "PBEsol relaxation of the crystal, with a search for lower electronic states, in our DFT code (3 atoms): 68 s on 32 vCPUs (AMD EPYC).", "PBEsol phonons and their Hall coefficient, in our DFT code (3 atoms): 801 s on 32 vCPUs (Intel Xeon).", "RPBE relaxation of the crystal, with a search for lower electronic states, in our DFT code (3 atoms): 67 s on 32 vCPUs (AMD EPYC).", "RPBE phonons and their Hall coefficient, in our DFT code (3 atoms): 806 s on 32 vCPUs (AMD EPYC)."]}